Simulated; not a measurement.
{"film": "Cu", "face": "Cu(111)", "precursor": "[Cu(iPr-amd)]2", "co_reactants": ["Al(CH3)3"], "abbreviations": {"HiPr-amd": "N,N'-diisopropylacetamidine, C8H18N2", "iPr-amd": "N,N'-diisopropylacetamidinate, C8H17N2"}, "about": "A calculated cycle of thermal atomic layer deposition (ALD), in growth on one face of the film itself, so it says nothing of nucleation on another material. Its values are calculated, and use a measurement only where they say so. The precursor and the process may never have been tried, and volatility wasn't calculated. * marks an adsorbed species, (g) a gas and (s) a solid. Formulas show which atoms are joined, and no multiple bonds.", "caveat": "In rev-vdW-DF2's tests of this slab with Cl, CO and an adatom, a finer k-mesh than the energies' moved an energy of adsorption by up to 0.02 eV (1.4%), a wider cell (where the site was the same) by 0.03 eV (2.2%), and more held layers by 0.04 eV (3.0%), where the percentages are of those energies' mean size.", "series": ["Thermal ALD on Cu(111) with Al(CH3)3, in which the metal's precursor changes", "Thermal ALD on Cu(111) from [Cu(iPr-amd)]2, in which the co-reactant changes", "Thermal ALD from [Cu(iPr-amd)]2 and Al(CH3)3, in which the film or its face changes"], "conditions": "[Cu(iPr-amd)]2 at 10 Pa for 2 s, then Al(CH3)3 at 100 Pa for 10 s, each followed by 5 s in vacuum. Single Cu(iPr-amd) units are in equilibrium with larger molecules, which are taken to land as such units with no barrier. Single Al(CH3)3 units are in equilibrium with larger molecules, which are taken to land as such units with no barrier.", "method": {"slab": "The slab was cut from the crystal at rev-vdW-DF2's lattice (a = 3.608 Å), and is 6.2 Å thick, with its lowest 50% of atoms held.", "dft": "Plane-wave PAW DFT in our DFT code. Each adsorbed fragment and each step was calculated alone on a slab about 11 to 14 Å wide. Learned potentials proposed poses and paths, and rev-vdW-DF2 gave the structures and the adsorbates' harmonic vibrations. r²SCAN+rVV10, optB88-vdW and RPBE are single points on those. optB88-vdW is close kin to rev-vdW-DF2, so their agreement shows little. RPBE has no dispersion, and can leave a molecule unbound on those structures, which acts as a false barrier to its landing, so its kinetics means little for bulky precursors.", "network": "The steps were listed by rule: the loss of each ligand, the scissions of small fragments, chosen transfers of H and of ligands, and the ways to volatile products. A step outside that list may be faster. A metal complex or silane that any of our cycles doses is taken only in the pose in which it lands, even where a step makes it on the face. Some have a form that is lower by 0.2 to about 2 eV, so such a step can be far too slow. A larger ligand breaks down only by the one or two routes that a rough search with the learned potential PET-MAD found easiest, and takes H in one order. That choice matters: for one Ru precursor, adding other cycles' carbon fragments cut the growth 7 to 600 times, and the precursor's own deposition thousands of times. The co-reactant by itself runs on all this cycle's steps, which depend on the precursor's ligands, so its own deposit, and whether growth counts as self-limited, can differ greatly between cycles on one face.", "rates": "Harmonic transition-state theory, on the adsorbates' own modes less a saddle's lowest, with those under 50 cm⁻¹ raised to that, and ideal gases with their full entropy. There's no tunnelling, and equivalent paths count once. Diffusion and a molecule's landing in its adsorbed state are assumed to have no barrier. An atom joins or leaves a solid, with no barrier, as a bare adatom. On a flat face a lone one usually lies well above the solid, so the last ligand may leave more easily at a real step or island. A metal atom can also do so with one of the face's O, as at a kink, and in a further run with one halogen. Either can give etching, which may or may not be real. Where DFT's layers of a compound film's own elements, or of Al or Zn, gather into islands, atoms also pass straight between those and the solids, which can speed etching as well as growth, though a step's values are a lone adatom's. Other atoms first have to leave theirs.", "simulation": "Our own mean-field rate equations, with 15 sites a nm² and nothing fitted to measurements, ran from the clean face for up to 100 cycles. Residues can go on building up for thousands, so even a growth that isn't marked as still changing may later fall, or stop. By-products never return, one with a metal, Si or B but no C or H leaves no faster than its vapour pressure in that functional allows (where it isn't also a reactant, and the calculated solids and 100 Pa of O2 can make it up; RPBE's is often many powers of ten above the others', and can give false etching), and the face keeps its structure. In a cycle, residues stay on top and block the face, and a solid that their chemical potentials favour is only noted. The precursor was also run by itself, on the steps that all its cycles on this face share, and once more with its metal's carbides, nitrides, oxides and phosphides free to grow and one atomic layer of the film within reach. Any carbon of its own can also become graphite, with no barrier, in a third such run, and in no other. In those three its own O, and its N except on a nitride, are crowded as its other fragments are. No other solid has a surface of its own, so the model can miss the growth of an oxide that ends a real window. The cycles ended sooner only where they repeated exactly, or were very slow to integrate. Any others are marked as still changing if their deposit varied by over 5% plus 0.005 atoms a nm² in the last 30, unless they swing. A swing's mean can depend on the time steps. Bare foreign adatoms that are under 1e-20 a site name no solid, unless the face also holds islands of them, or bare carbon chains.", "crowding": "A fragment's binding weakens as in DFT's layers of it, or of one with the same two or more atoms other than H, and steeply beyond the densest, which a small cell can make too sharp for a large ligand. Any other, and NH3, is raised by the layer's spreading pressure times its van der Waals footprint, and if it's volatile by at most its binding. Any attraction in DFT's layers is left out, unless single atoms gather into islands. A gas with a calculated vapour pressure counts as volatile above 1e-4 Pa, a sharp switch that can itself start or stop the growth. Only this cycle's own layers lend their curves, so another cycle on this face may crowd the same fragment differently. A molecule that may lie on top of the layer takes almost no room, so one that evaporates slowly can pile up past a layer. A metal complex's saddle is raised as its reactants are, and any other by the mean of its two sides. There are no hydrogen bonds between unlike species, so NH3 and H2O are hindered too much. In 5678 of our rev-vdW-DF2 calculations of a fragment or a saddle in a layer of another, made after this rule was chosen, the mean rise was 0.52 eV, and 0.80 eV by this rule, whose mean error was 0.50 eV (77% of the rises' mean size). 40% of those layers were of O, CO, Cl or F, and 75% on pure metals. A full layer can jam, since a step's products need their whole size in it, which can give a false lack of growth. Growth can be very sensitive to those sizes: making one residue 7% smaller cut one cycle's a hundredfold, and giving fragments that differ only in H their own sizes, in place of one, moved some onsets by over 200 K, in several functionals alike. The model also assumes that H crowds only H, that bare metal atoms crowd only each other, that a co-reactant's own O, N, halogen, Si, B, Al or Zn species crowd only each other (but for O beside a halide or oxide precursor), and that all the rest crowd each other. In DFT's layers those groups do crowd each other. The assumption stands in for a real layer's defects and for reactions on top of it, so the groups' amounts can add up to more than a real face holds. One further run has a single group. Where a layer was calculated in two cells, and its lone fragment binds more strongly in the wider one than in the narrower, that gain is left out, as is any smaller repulsion."}, "checks_against_measurements": ["This model missed our pass mark against published processes (70% of each outcome right, and temperatures within 50 K, better than guessing their median and 75% in order). So did an earlier version, whose cases guided its changes. It ran at its own doses, on flat faces, and is fitted to no case, but wasn't built blind to any. Growth counted, self-limited or not, at any temperature that the paper tried, unless one foreign solid stayed favoured. The figures are rev-vdW-DF2's. Its new cases are too few for a pass. Of 6 processes that grew the metal, it grew it in 3, but all of those are just old cases with one more dose. In 6 that grew an oxide or a nitride, it grew no metal, but nothing else either. For 7 precursors, its temperatures of decomposition were a mean 219 K from the published ones (42% of the absolute temperature; +162 K with its sign), or 120 K (23%; +40 K) if their carbon can become graphite, against 85 K for guessing their median. Many of the published ones are only upper bounds, and one is disputed. On the old cases, which are no test of the changes, it grew the metal in 19 of the 24 that did (RPBE in 4, and rev-vdW-DF2 in 2 if every adsorbate crowds every other), and wrongly in 3 of the 11 that didn't. It was off by 78 K (16%; +58 K) in 18 lowest reported temperatures of growth, against 47 K for guessing, and by 267 K (50%; +255 K) in 8 of decomposition, or 126 K (24%; +37 K) with graphite, against 86 K. Temperatures outside 50 to 650 °C count as those ends, and without graphite 9 of the 15 precursors didn't decompose below 650 °C. Most of the processes that grew the metal burn the ligands of Ru, Rh or Ir, and none confirms the model's growth from a chloride, or of a silicide or an aluminide.", "The model also missed our pass mark on published processes for Co, Cu, Ni, Pt, W and four nitrides, with no silicide or aluminide among them. They were listed beforehand, but the model was then changed after runs on closely related cycles, and a few weren't calculated. In rev-vdW-DF2 it grew the metal in 13 of 15 that did (7 if every adsorbate crowds every other, and 4 in RPBE), though two of those were only a Cu precursor's own decomposition. The count stayed at 13 until more of nitrogen's steps were added, which made it 14, but that came after these results had been seen, so the gain is no test. It grew the metal in just 2 of 12 more that had been set aside as poorer tests. It grew a conducting nitride in 2 of 10 that did, and only from 450 °C. Of 28 that gave an oxide, another nitride or nothing, it wrongly grew the conductor in 11 (4 with that crowding), and nothing in 14. With O₂ or O₃ as the only co-reactant, all 12 processes of Co, Cu, Ni and W really gave oxides, but it gave the metal in 7. It was off by a mean 122 K (23% of the absolute temperature; +89 K with its sign) in 11 lowest reported temperatures of growth, most of all on the nitrides, against 79 K for guessing their median. In 11 temperatures of decomposition, many only bounds and none on Cu or Ni, it was off by 264 K (51%; +264 K), or 135 K (26%; +84 K) with graphite, against 66 K. Those figures count as 650 °C the 2 that didn't grow below that, and the 7 that didn't decompose (1 with graphite).", "Against the tabulated enthalpies of 26 whole reactions of 12 precursors (halides, carbonyls and RuO₄), for each molecule of precursor, the mean absolute error was 1.57 eV (47% of the mean size) in rev-vdW-DF2, 1.59 (47%) in r²SCAN+rVV10, 1.94 (57%) in optB88-vdW and 1.76 (52%) in RPBE. Every one was too far uphill in every method, so the methods' spread doesn't show this error. VASP repeated three of them in all but RPBE, and was a further 0.05 to 0.36 eV uphill (2% to 13% of the error). In rev-vdW-DF2, 93 differences between them of over 0.3 eV (5.1 on average) were 15% off, and 95% had the right sign. So rev-vdW-DF2 missed our pass mark (0.5 eV and 15%). For 3 that burn two precursors' ligands, the mean absolute error was 5.53 eV (8.9% of the mean size) in rev-vdW-DF2, 4.46 (7.1%) in r²SCAN+rVV10, 5.67 (9.1%) in optB88-vdW and 4.88 (7.8%) in RPBE. So rev-vdW-DF2 missed our pass mark (the same).", "Against 15 barriers of small molecules on Ru, Rh, Ir and NiAl, derived from measurements (three are those of functionals that match molecular beams, one of them RPBE), the mean absolute error was 0.41 eV (46% of the mean size) in rev-vdW-DF2, 0.50 (55%) in r²SCAN+rVV10, 0.35 (39%) in optB88-vdW and 0.16 (18%) in RPBE. On average rev-vdW-DF2 put the 7 from the gas 0.56 eV (77%) too low, the 5 splittings on the surface 0.29 eV (31%) too low and the 3 recombinations 0.28 eV (22%) too high. In rev-vdW-DF2, 29 differences between them of over 0.2 eV (0.87 on average) were 58% off, and 86% had the right sign. So rev-vdW-DF2 missed our pass mark (0.2 eV and 25%, with differences under 50% off and 85% right in sign). RPBE met it. Trends between faces are barely tested. No measured case had a halogen, a precursor or a large ligand, or was on Mo or a silicide.", "Against 9 binding energies of H, O and small molecules on Ru, Rh and Ir, derived from measurements, the mean absolute error was 0.33 eV (29% of the mean size) in rev-vdW-DF2, 0.49 (43%) in r²SCAN+rVV10, 0.33 (29%) in optB88-vdW and 0.29 (25%) in RPBE. In rev-vdW-DF2, all of them were too strong. RPBE's error is mostly that of NH₃ and two alkanes, which it binds too weakly or not at all. In rev-vdW-DF2, 7 differences between them of over 0.2 eV (0.61 on average) were 25% off, and 100% had the right sign. So rev-vdW-DF2 missed our pass mark (0.2 eV and 25%, with differences under 50% off and 85% right in sign). Trends between faces are barely tested. No measured case had a halogen, a precursor or a large ligand, or was on Mo or a compound."], "this_network": {"fragments": 76, "steps": {"with a saddle": 107, "with an estimated top": 2}, "layers": 14}, "how_steps_are_given": "Each functional's list is the reaction energy and the barrier (electronic, in eV), and log10 of the rate constant per second at 200, 300 and 400 °C. All are for the bare face, and count from reactants that lie apart, so crowding changes them. A rate is the constant times each reactant's coverage, and a landing's is for one site at its dose's pressure. The bonds and the prefactor are rev-vdW-DF2's, and the prefactor goes with the electronic barrier at 300 °C. The lists of fastest steps rank only scissions, chosen transfers and desorption, and not additions or most other reverse steps, which may be faster.", "cycle": {"simulation": "rev-vdW-DF2's at 50 °C", "outcome": "unlimited growth", "its last cycle's balance for each Cu atom, to two figures, without traces but with side reactions, which an endless supply of gas can make huge": "0.5 [Cu(iPr-amd)]2(g) + 0.34 [Al(CH3)3]2(g) → Cu(s) + 0.48 Al(iPr-amd)(CH3)2(g) + 0.21 Al(CH3)3(g) + 0.49 CH3CH(CH3)NC(CH3)NC(CH3)CH3(g) + 0.45 CH4(g)", "route": "One closed route along that cycle's net flows, for one unit of Cu. Others run beside it, so its net reaction needn't be the balance.", "net": {"reaction": "1/2 [Cu(iPr-amd)]2(g) + 1/4 [Al(CH3)3]2(g) → Cu(s) + 1/2 Al(iPr-amd)(CH3)2(g) + 1/2 CH3CH(CH3)NC(CH3)NC(CH3)CH3(g) + 1/2 CH4(g)", "electronic energy, and free energy at 200, 300 and 400 °C with each gas at 1 bar, in eV": {"rev-vdW-DF2": [-0.88, -1.57, -1.7, -1.83], "r²SCAN+rVV10": [-0.94, -1.63, -1.76, -1.89], "optB88-vdW": [-0.84, -1.53, -1.66, -1.8], "RPBE": [-1.08, -1.77, -1.9, -2.03]}, "agreement": "The functionals agree on the sign at 300 °C, where they differ by up to 0.24 eV, or 14% of its mean size.", "by_other_methods": {"about": "Enthalpy at 298 K, partly from measurement. The gases and the solid's free atoms are in each method, in Gaussians, with rev-vdW-DF2's vibrations. The atoms condense by their elements' measured enthalpies of sublimation (CRC Handbook, 2000), and a compound forms from its elements in rev-vdW-DF2. It has no spin–orbit coupling, whose lowering of a heavy atom would put deposition further downhill. No rate or simulation uses it. Against the tabulated enthalpies of 12 reductions of gaseous halides and oxides by H₂, the mean absolute error was 0.46 eV (20% of the mean size) in ωB97M-V, 0.55 (23%) in ωB97M(2) and 0.35 (15%) in CCSD(T). So ωB97M-V missed our pass mark (0.5 eV and 15%). On the 26 reactions by which the slabs' methods were checked, the mean absolute error was 0.72 eV (21% of the mean size) in ωB97M-V, 0.85 (25%) in ωB97M(2) and 0.32 (9.4%) in CCSD(T). On the 3 that burn ligands, the mean absolute error was 1.68 eV (2.7% of the mean size) in ωB97M-V, 1.68 (2.7%) in ωB97M(2) and 0.32 (2.1%) in CCSD(T) (on the 1 that gave a value). No scored case had Rh or Ir.", "enthalpy_at_25_°C_eV": {"ωB97M-V": -0.85, "ωB97M(2)": -0.5}}}, "doses": [{"dose": "[Cu(iPr-amd)]2", "sum": "1/2 [Cu(iPr-amd)]2(g) + 1/2 CH3* → Cu(s) + 1/2 CH3CH(CH3)NC(CH3)NC(CH3)CH3(g) + 1/2 iPr-amd* + 1/2 CH4(g)", "steps": [{"step": "[Cu(iPr-amd)]2(g) → 2 Cu(iPr-amd)*", "times": "1/2", "rev-vdW-DF2": [-1.48, 0.0, 3.6, 3.6, 3.5], "r²SCAN+rVV10": [-2.2, 0.0, 3.6, 3.6, 3.5], "optB88-vdW": [-1.76, 0.0, 3.6, 3.6, 3.5], "RPBE": [1.19, 1.19, -14.8, -12.5, -10.8]}, {"step": "Cu(iPr-amd)* → Cu* + iPr-amd*", "rev-vdW-DF2": [0.18, 0.39, 8.2, 8.9, 9.4], "r²SCAN+rVV10": [0.2, 0.37, 8.4, 9.0, 9.5], "optB88-vdW": [0.2, 0.4, 8.0, 8.8, 9.3], "RPBE": [0.36, 0.73, 4.5, 5.8, 6.8], "bonds_at_the_saddle": "Cu–N 3.59 Å", "log10_prefactor": 12.3}, {"step": "iPr-amd* → CH3CH(CH3)NC(CH3)NC(CH3)CH3* + H*", "times": "1/2", "rev-vdW-DF2": [0.65, 1.07, 3.3, 5.0, 6.3], "r²SCAN+rVV10": [0.49, 1.08, 3.2, 5.0, 6.2], "optB88-vdW": [0.74, 1.12, 2.8, 4.6, 5.9], "RPBE": [0.98, 1.2, 2.0, 3.9, 5.3], "bonds_at_the_saddle": "C–H 1.86 Å", "log10_prefactor": 14.5}, {"step": "CH3CH(CH3)NC(CH3)NC(CH3)CH3* → CH3CH(CH3)NC(CH3)NC(CH3)CH3(g)", "times": "1/2", "rev-vdW-DF2": [1.03, 1.03, 9.4, 11.2, 12.4], "r²SCAN+rVV10": [1.54, 1.54, 3.9, 6.7, 8.6], "optB88-vdW": [1.11, 1.11, 8.5, 10.5, 11.8], "RPBE": [-1.11, 0.0, 13.0, 13.1, 13.1], "log10_prefactor": 20.2}, {"step": "CH3* + H* → CH4*", "times": "1/2", "rev-vdW-DF2": [-0.74, 0.79, 5.4, 7.0, 8.0], "r²SCAN+rVV10": [-0.45, 1.01, 3.1, 5.1, 6.4], "optB88-vdW": [-0.86, 0.75, 5.8, 7.3, 8.3], "RPBE": [-1.15, 0.68, 6.7, 8.0, 8.9], "bonds_at_the_saddle": "C–H 1.74 Å", "log10_prefactor": 13.9}, {"step": "CH4* → CH4(g)", "times": "1/2", "rev-vdW-DF2": [0.12, 0.12, 11.5, 11.6, 11.5], "r²SCAN+rVV10": [0.16, 0.16, 11.1, 11.2, 11.2], "optB88-vdW": [0.16, 0.16, 11.1, 11.2, 11.2], "RPBE": [-0.09, 0.0, 13.0, 13.1, 13.0], "log10_prefactor": 12.6}, {"step": "Cu* → Cu(s)", "reaction_energy_eV": {"rev-vdW-DF2": -0.81, "r²SCAN+rVV10": -0.97, "optB88-vdW": -0.76, "RPBE": -0.7}}]}, {"dose": "Al(CH3)3", "sum": "1/4 [Al(CH3)3]2(g) + 1/2 iPr-amd* → 1/2 Al(iPr-amd)(CH3)2(g) + 1/2 CH3*", "steps": [{"step": "[Al(CH3)3]2(g) → 2 Al(CH3)3*", "times": "1/4", "rev-vdW-DF2": [-0.68, 0.0, -0.1, -1.6, -2.6], "r²SCAN+rVV10": [-1.1, 0.0, 2.4, 0.5, -0.8], "optB88-vdW": [-0.8, 0.0, 0.2, -1.4, -2.4], "RPBE": [1.0, 1.0, -16.7, -15.5, -14.5]}, {"step": "Al(CH3)3* → Al(CH3)2* + CH3*", "times": "1/2", "note": "Its top isn't a converged saddle, but is held where a learned potential's was.", "rev-vdW-DF2": [0.06, 0.23, 10.6, 11.0, 11.3], "r²SCAN+rVV10": [-0.01, 0.21, 10.8, 11.2, 11.5], "optB88-vdW": [0.16, 0.3, 9.9, 10.5, 10.8], "RPBE": [0.05, 0.25, 10.4, 10.9, 11.2], "log10_prefactor": 13.1}, {"step": "Al(CH3)2* + iPr-amd* → Al(iPr-amd)(CH3)2*", "times": "1/2", "rev-vdW-DF2": [-0.74, 0.12, 9.0, 9.3, 9.4], "r²SCAN+rVV10": [-0.55, 0.13, 8.9, 9.2, 9.3], "optB88-vdW": [-0.86, 0.08, 9.5, 9.6, 9.7], "RPBE": [-1.27, 0.46, 5.4, 6.2, 6.9], "bonds_at_the_saddle": "Al–N 3.08 Å", "log10_prefactor": 10.3}, {"step": "Al(iPr-amd)(CH3)2* → Al(iPr-amd)(CH3)2(g)", "times": "1/2", "rev-vdW-DF2": [0.94, 0.94, 8.7, 10.3, 11.4], "r²SCAN+rVV10": [1.23, 1.23, 5.6, 7.7, 9.2], "optB88-vdW": [1.18, 1.18, 6.1, 8.2, 9.6], "RPBE": [-0.58, 0.0, 13.0, 13.1, 13.1], "log10_prefactor": 18.5}]}]}, "competing_reactions": {"fastest_steps_of_each_reactant_and_ligand": {"Cu(iPr-amd)*": [{"step": "Cu(iPr-amd)* → Cu* + iPr-amd*", "values": "as above"}, {"step": "Cu(iPr-amd)* → Cu(CH3CH(CH3)NC(CH3)NC(CH3)CH3)* + H*", "rev-vdW-DF2": [-0.06, 0.79, 6.9, 8.1, 8.9], "r²SCAN+rVV10": [-0.04, 0.82, 6.5, 7.8, 8.6], "optB88-vdW": [-0.01, 0.83, 6.4, 7.6, 8.5], "RPBE": [-0.53, 0.73, 7.5, 8.6, 9.3], "bonds_at_the_saddle": "C–H 1.62 Å", "log10_prefactor": 15.0}, {"step": "Cu(iPr-amd)* + H* → Cu* + HiPr-amd*", "note": "Its top is the highest of several saddles.", "rev-vdW-DF2": [-0.01, 0.77, 5.3, 6.7, 7.6], "r²SCAN+rVV10": [0.24, 0.88, 4.1, 5.6, 6.8], "optB88-vdW": [-0.03, 0.81, 4.8, 6.3, 7.3], "RPBE": [-0.19, 0.99, 2.9, 4.7, 6.0], "bonds_at_the_saddle": "Cu–N 1.99 Å, N–H 1.62 Å", "log10_prefactor": 13.4}, {"step": "Cu(iPr-amd)* → Cu(iPr-amd)(g)", "rev-vdW-DF2": [2.94, 2.94, -11.4, -6.1, -2.4], "r²SCAN+rVV10": [3.56, 3.56, -18.1, -11.6, -7.1], "optB88-vdW": [3.12, 3.12, -13.3, -7.7, -3.8], "RPBE": [1.17, 1.17, 7.4, 9.4, 10.8], "log10_prefactor": 19.7}], "Al(CH3)3*": [{"step": "Al(CH3)3* → Al(CH3)2* + CH3*", "values": "as above"}, {"step": "Al(CH3)3* → Al(CH3)3(g)", "rev-vdW-DF2": [0.78, 0.78, 8.6, 9.9, 10.8], "r²SCAN+rVV10": [1.11, 1.11, 5.1, 7.1, 8.4], "optB88-vdW": [0.85, 0.85, 7.9, 9.3, 10.3], "RPBE": [-0.27, 0.0, 13.0, 13.1, 13.1], "log10_prefactor": 16.8}], "iPr-amd*": [{"step": "iPr-amd* → CH3CH(CH3)NC(CH3)NC(CH3)CH3* + H*", "values": "as above"}], "CH3*": [{"step": "CH3* → CH3(g)", "rev-vdW-DF2": [1.63, 1.63, -0.2, 2.6, 4.5], "r²SCAN+rVV10": [1.7, 1.7, -0.9, 2.0, 4.1], "optB88-vdW": [1.55, 1.55, 0.6, 3.3, 5.1], "RPBE": [1.05, 1.05, 5.9, 7.7, 8.9], "log10_prefactor": 16.9}, {"step": "CH3* → CH2* + H*", "rev-vdW-DF2": [0.78, 1.39, -0.8, 1.6, 3.2], "r²SCAN+rVV10": [0.71, 1.39, -0.8, 1.5, 3.2], "optB88-vdW": [0.83, 1.44, -1.3, 1.1, 2.8], "RPBE": [0.87, 1.47, -1.6, 0.9, 2.6], "bonds_at_the_saddle": "C–H 2.09 Å", "log10_prefactor": 13.8}]}, "the_precursor_alone": {"about": "One dose and purge of the precursor on the clean face at 400 °C, in rev-vdW-DF2's simulation.", "gases_given_off_less_taken_up_per_nm2": {"CH3CH(CH3)NC(CH3)NC(CH3)CH3(g)": 18000, "[Cu(iPr-amd)]2(g)": -10000, "H2(g)": 7600, "HiPr-amd(g)": 2800, "CH3CN(g)": 0.072, "CH3CCH(g)": 0.026, "CH4(g)": 0.018}, "left_on_each_nm2": {}, "one_of_its_routes": "[Cu(iPr-amd)]2(g) → 2 Cu(s) + 2 CH3CH(CH3)NC(CH3)NC(CH3)CH3(g) + H2(g)", "steps": [{"step": "[Cu(iPr-amd)]2(g) → 2 Cu(iPr-amd)*", "values": "as above"}, {"step": "Cu(iPr-amd)* → Cu* + iPr-amd*", "times": "2", "values": "as above"}, {"step": "iPr-amd* → CH3CH(CH3)NC(CH3)NC(CH3)CH3* + H*", "times": "2", "values": "as above"}, {"step": "CH3CH(CH3)NC(CH3)NC(CH3)CH3* → CH3CH(CH3)NC(CH3)NC(CH3)CH3(g)", "times": "2", "values": "as above"}, {"step": "2 H* → H2*", "rev-vdW-DF2": [0.37, 0.91, 4.5, 6.2, 7.4], "r²SCAN+rVV10": [0.67, 1.01, 3.6, 5.4, 6.7], "optB88-vdW": [0.27, 0.94, 4.3, 6.0, 7.2], "RPBE": [0.19, 0.94, 4.3, 6.0, 7.2], "bonds_at_the_saddle": "H–H 1.00 Å", "log10_prefactor": 14.2}, {"step": "H2* → H2(g)", "rev-vdW-DF2": [0.04, 0.04, 11.2, 11.1, 11.0], "r²SCAN+rVV10": [0.05, 0.05, 11.1, 11.1, 11.0], "optB88-vdW": [0.05, 0.05, 11.1, 11.0, 11.0], "RPBE": [-0.02, 0.0, 11.9, 11.6, 11.5], "log10_prefactor": 11.4}, {"step": "Cu* → Cu(s)", "times": "2", "values": "as above"}]}, "by_thermodynamics": {"about": "Each reactant's most favourable overall reaction by itself or with the film, whatever its rate, among the calculated solids and this network's gases, by rev-vdW-DF2's free energy at 300 °C.", "[Cu(iPr-amd)]2": {"reaction": "[Cu(iPr-amd)]2(g) → 2 Cu(s) + 15/2 C(s) + 2 N2(g) + 17/2 CH4(g)", "electronic energy, and free energy at 200, 300 and 400 °C with each gas at 1 bar, in eV": {"rev-vdW-DF2": [-4.0, -11.11, -12.42, -13.7], "r²SCAN+rVV10": [-4.18, -11.29, -12.59, -13.87], "optB88-vdW": [-4.13, -11.24, -12.54, -13.82], "RPBE": [-5.37, -12.48, -13.78, -15.06]}, "agreement": "The functionals agree on the sign at 300 °C, where they differ by up to 1.36 eV, or 11% of its mean size."}, "Al(CH3)3": {"reaction": "3 Cu(s) + Al(CH3)3(g) → Cu3Al(s) + 3/4 C(s) + 9/4 CH4(g)", "electronic energy, and free energy at 200, 300 and 400 °C with each gas at 1 bar, in eV": {"rev-vdW-DF2": [-2.03, -2.38, -2.45, -2.52], "r²SCAN+rVV10": [-2.12, -2.47, -2.55, -2.61], "optB88-vdW": [-1.83, -2.18, -2.25, -2.32], "RPBE": [-1.89, -2.24, -2.31, -2.38]}, "agreement": "The functionals agree on the sign at 300 °C, where they differ by up to 0.30 eV, or 13% of its mean size."}}, "decomposition_in_the_gas": {"method": "Single points in Gaussian bases in our DFT code, on PBE0-D3(BJ) structures, for the single steps that a search with the learned potential OrbMol-v2 found likeliest. Saddles have transition-state theory's rates, and bonds that break without one a ceiling, from rejoining at every collision. The rates are for 10 Pa of the vapour in 100 Pa of N2, and are forward ones alone, so less is lost where the products rejoin. Surfaces, chains and routes of several steps aren't counted, and can be far faster. Against 5 measured rates of silanes' and aluminium alkyls' eliminations at high pressure, the rates were off by a mean factor of 18.1 in ωB97M-V, 19.8 in PBE0-D3(BJ) and 86.0 in r²SCAN-D4. As free-energy barriers, in ωB97M-V, 8 differences between them of over 0.2 eV (0.68 on average) were 29% off, and 100% had the right sign. So ωB97M-V missed our pass mark (tenfold, with differences under 50% off and 85% right in sign). No transition metal's rate was checked, nor the slowing at low pressure. These rates aren't in the simulation.", "[Cu(iPr-amd)]2": {"fastest_at_400_°C": "Cu(iPr-amd) → CuH + CH3CH(CH3)NC(CH3)NC(CH3)CH3", "doubts": ["These are the rates of the route through single Cu(iPr-amd) alone, and neither the vapour's rate nor a ceiling on it: at 300 °C it's mostly oligomers, which may decompose far faster by themselves."], "log10 of the calculated channels' forward rate per second at 200, 300 and 400 °C": {"ωB97M-V": [-9.6, -4.2, -0.9], "PBE0-D3(BJ)": [-11.1, -5.0, -1.5], "r²SCAN-D4": [-12.3, -6.6, -3.1], "ωB97M(2)": [-13.4, -6.9, -2.8]}, "notes_on_the_results": {"doubts": ["The splitting of Cu2(iPr-amd)2 isn't counted as decomposition. In ωB97M-V, under 0.1% of the formula units in 10 Pa are single Cu(iPr-amd) at 100 °C, and under 0.1% at 400 °C. The total lacks their reactions with each other, and the oligomers' own channels."]}}, "Al(CH3)3": {"fastest_at_400_°C": "Al(CH3)3 → Al(CH3)2 + CH3", "log10 of a ceiling on the calculated channels' forward rate per second at 200, 300 and 400 °C": {"ωB97M-V": [-21.6, -14.8, -9.9], "PBE0-D3(BJ)": [-18.9, -12.6, -8.1], "r²SCAN-D4": [-17.6, -11.4, -7.1], "ωB97M(2)": [-21.1, -14.3, -9.6], "CCSD(T)": [-20.3, -13.7, -9.0]}}}}, "simulated_growth": {"about": "Simulated every 25 °C. Growth is the metal's atoms a nm² in the last cycle, and counts from 0.15. It's unlimited, as in chemical vapour deposition, if it's over 30 or if a dose of the precursor by itself still deposits over a quarter as much after 200 to 1,900 s of it, on the shared steps, which lack any traps or routes that this cycle's add. That deposit may then still be changing, by tenfold or more. What one reactant deposits otherwise is named at about that share, and etching is a net loss of the metal. Such rates assume an endless supply of gas. Self-limited growth needn't be saturated, since the cycle may clear the residues that stop a reactant by itself. A window is where growth is self-limited, the metal's share of the deposit is within 9 at.% of the film's, the precursor doesn't go on depositing with its residues, and no foreign solid is named. One is named only if it's favoured at the end of every dose (in unlimited growth, of the precursor's), among the elements and the incomplete set of compounds, nearly all binary, that were calculated. The face also has to hold over one atom a nm² of each of its foreign elements, even if only in whole ligands, so a solid may be favoured within a window too. Of several, the one that gains most for each of its atoms is named, though another may be more stable. All four functionals put every checked deposition from a halide, a carbonyl or RuO4 too far uphill, by about half of its enthalpy's mean size, so a lack of growth, or etching, may be false even where they agree.", "doubt": "As the precursor lands, a ligand already lets go of much of its hold on the metal, so its binding includes that, and its first barriers aren't those of the whole molecule. Whether a search finds such a form is partly chance, and can make similar precursors' binding differ by over 2 eV. The precursor's carbon has no sink in the model's main runs, so any that stays shuts the face, and limits the growth by assumption. A lack of deposition by the precursor alone, or a window's upper end, is therefore no sign that it's stable. In the other limit, if its carbon can also become graphite with no barrier, which may be too easy, the precursor alone first goes on depositing at 50 °C in rev-vdW-DF2. Only bare C atoms and chains become graphite, so any other fragments can jam the face, and delay that by over 100 K.", "rev-vdW-DF2": {"outcomes": {"50 to 250 °C": "unlimited growth", "275 to 300 °C": "unlimited growth, with solid Cu9Al4 favoured", "325 to 650 °C": "unlimited growth, with solid C favoured"}, "°C": [100, 150, 200, 250, 300, 350, 400], "Cu in a cycle": [5.3, 37, 250, 1200, 4300, 12000, 21000], "Al in a cycle": [0, 0, 0, 0, 0, 0, 3.3], "Cu from the precursor alone, with no sink for its carbon": [5.0, 32, 250, 1200, 4300, 12000, 21000], "Cu from the precursor alone, if its residues can form solids, and its carbon graphite, with no barrier": [5.0, 32, 250, 1200, 4300, 12000, 21000], "atoms from Al(CH3)3 alone, in one dose after a long exposure of the clean face": [0, 0, 0, 0, 0.03, 0.41, 3.9], "still_changing_in_the_last_cycle": "50 to 75 °C", "C left in broken ligands by its first dose": [4.0, 13, 1.1, 0.5, 0.12, 0.018, 0.015]}, "r²SCAN+rVV10": {"outcomes": {"50 to 175 °C": "unlimited growth", "200 to 225 °C": "unlimited growth, with solid Cu3Al favoured", "250 to 275 °C": "unlimited growth, with solid Cu9Al4 favoured", "300 to 600 °C": "unlimited growth, with solid C favoured", "625 to 650 °C": "unlimited growth, off the film's composition, with solid C favoured"}, "°C": [100, 150, 200, 250, 300, 350, 400], "Cu in a cycle": [6.0, 510, 5900, 30000, 110000, 210000, 200000], "Al in a cycle": [0, 0, 0, 0.03, 0.42, 7.4, 60], "Cu from the precursor alone, with no sink for its carbon": [5.7, 550, 5900, 31000, 110000, 210000, 200000], "Cu from the precursor alone, if its residues can form solids, and its carbon graphite, with no barrier": [5.7, 550, 5900, 31000, 110000, 210000, 200000], "atoms from Al(CH3)3 alone, in one dose after a long exposure of the clean face": [0, 0, 0, 0.067, 0.99, 10, 71], "C left in broken ligands by its first dose": [11, 10, 10, 10, 4.0, 2.3, 2.2]}, "optB88-vdW": {"outcomes": {"50 °C": "no growth of Cu", "75 to 250 °C": "unlimited growth", "275 to 300 °C": "unlimited growth, with solid Cu3Al favoured", "325 to 350 °C": "unlimited growth, with solid Cu9Al4 favoured", "375 to 650 °C": "unlimited growth, with solid C favoured"}, "°C": [100, 150, 200, 250, 300, 350, 400], "Cu in a cycle": [11, 65, 440, 2200, 8400, 24000, 55000], "Al in a cycle": [0, 0, 0, 0, 0, 0, 1.3], "Cu from the precursor alone, with no sink for its carbon": [11, 61, 430, 2200, 8400, 24000, 55000], "Cu from the precursor alone, if its residues can form solids, and its carbon graphite, with no barrier": [11, 61, 430, 2200, 8400, 24000, 55000], "atoms from Al(CH3)3 alone, in one dose after a long exposure of the clean face": [0, 0, 0, 0, 0.02, 0.3, 2.9], "earlier_cycles_that_did_grow_where_the_last_doesn't,_if_ten_or_more": {"50 °C": 16}, "C left in broken ligands by its first dose": [2.7, 9.6, 1.2, 0.52, 0.43, 0.065, 0.022], "at_50_°C_where_the_cycles_give_no_growth": {"left_on_each_nm2": {"CH3*": 6.7, "CH3CH(CH3)NC(CH3)NC(CH2)CH2*": 0.15}, "most_limiting_step": "CH3* → CH3(g), in the dose and purge of [Cu(iPr-amd)]2. Its barrier on the bare face is 1.55 eV. Made ten times faster both ways, it raises the growth a few cycles later from 0.026 to 0.067, the most of 7 tried that pile up no residue. Over the last 20 of 200 more cycles the mean growth is 0.078 with that haste, and 0.026 without."}}, "RPBE": {"outcomes": {"50 to 225 °C": "no growth of Cu", "250 to 375 °C": "no growth of Cu, with solid C favoured", "400 to 475 °C": "no growth of Cu, with solid C favoured; the co-reactant by itself, from the clean face, goes on depositing its own metal", "500 to 625 °C": "the cycles deposit an excess of the co-reactant's metal, with solid C favoured; the co-reactant by itself, from the clean face, goes on depositing its own metal", "650 °C": "unlimited growth, off the film's composition, with solid C favoured; the co-reactant by itself, from the clean face, goes on depositing its own metal"}, "°C": [100, 150, 200, 250, 300, 350, 400], "Cu in a cycle": [0, 0, 0, 0, 0, 0, 0], "Al in a cycle": [0, 0, 0, 0, 0, 0, 0.23], "Cu from the precursor alone, with no sink for its carbon": [0, 0, 0, 0, 0, 0, 0], "Cu from the precursor alone, if its residues can form solids, and its carbon graphite, with no barrier": [0, 0, 0, 0, 0, 0, 0], "atoms from Al(CH3)3 alone, in one dose after a long exposure of the clean face": [0, 0, 0, 0, 0, 0.06, 0.24], "still_changing_in_the_last_cycle": "375 and 600 to 625 °C", "C left in broken ligands by its first dose": [0, 0, 0, 0, 0.013, 0.092, 0.44], "at_400_°C_where_the_cycles_give_no_growth": {"left_on_each_nm2": {"Al*": 13, "Al(CH3)*": 1.0, "Cu(CH3CH(CH3)NC(CH3)NC(CH3)CH3)*": 0.65}, "most_limiting_step": "The face is still slowly filling with C and N, of which the doses remove less than they bring."}}, "rev-vdW-DF2, if every adsorbate crowds every other": {"50 °C": "no growth of Cu", "75 to 250 °C": "unlimited growth", "275 to 300 °C": "unlimited growth, with solid C favoured", "325 °C": "no growth of Cu, with solid Cu9Al4 favoured", "350 °C": "no growth of Cu, with solid C favoured", "375 to 650 °C": "no growth of Cu, with solid Cu9Al4 favoured"}}, "one_simulated_cycle": {"about": "Cycle 100 of rev-vdW-DF2's simulation at 50 °C, on each nm². Only the largest amounts are given.", "doses": [{"dose": "[Cu(iPr-amd)]2", "gases_given_off_less_taken_up": {"[Cu(iPr-amd)]2(g)": -0.16, "CH3CH(CH3)NC(CH3)NC(CH3)CH3(g)": 0.15, "CH4(g)": 0.14, "HiPr-amd(g)": 0.012}, "left_after_its_purge": {"CH3*": 5.0, "Cu(CH3CH(CH3)NC(CH3)NC(CH3)CH3)*": 0.19, "iPr-amd*": 0.15, "CH3CH(CH3)NC(CH3)NC(CH2)CH2*": 0.054}}, {"dose": "Al(CH3)3", "gases_given_off_less_taken_up": {"Al(iPr-amd)(CH3)2(g)": 0.15, "[Al(CH3)3]2(g)": -0.11, "Al(CH3)3(g)": 0.065, "CH4(g)": 0.0052}, "left_after_its_purge": {"CH3*": 5.2, "Cu(CH3CH(CH3)NC(CH3)NC(CH3)CH3)*": 0.19, "CH3CH(CH3)NC(CH3)NC(CH2)CH2*": 0.057}}], "atoms_still_piling_up_in_each_cycle": {"H": 0.032, "C": 0.013}}, "simulated_window_up_to_400_°C": {"rev-vdW-DF2": "none", "r²SCAN+rVV10": "none", "optB88-vdW": "none", "RPBE": "none", "agreement": "No functional has one.", "rev-vdW-DF2, if every adsorbate crowds every other": "none"}}